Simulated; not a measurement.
{"subject": "Diffusion of one Pd adatom at a B step (with a triangular microfacet) of Co(0001)", "series": ["Adatoms at a B step (with a triangular microfacet) of Co(0001), in which the adatom changes", "Pd adatoms at a B step (with a triangular microfacet) of metals' close-packed faces, in which the substrate's metal changes"], "substrate": "The cell has Co₁₀₈ and one adatom, in 7.55 × 17.90 Å at 90°, and is 24.6 Å high. It was cut from the hcp crystal (a = 2.516 Å in RPBE, and r²SCAN+rVV10's c/a of 1.626), with close-packed rows along x, and its lowest 54 atoms are held. The slab is the vicinal (1 0 -1 8) face, whose straight steps have no kinks and lie only four or five rows apart. In RPBE the slab's moments of over 0.3 μB are all parallel. The clean slab was relaxed in each semilocal method, also from one random shake, which found nothing lower by over 0.02 eV. No other reconstruction was tried, whatever the real face does.", "method": {"RPBE": "Plane-wave PAW in the DFT code, with a cutoff of 420 eV (the middle of a smooth one), 4 × 2 k-points shifted off Γ, Gaussian smearing of 0.15 eV extrapolated to zero, and a dipole correction. Spin is collinear, with a free moment. Each site and saddle is converged to 0.03 eV/Å on DFT's own forces, and each saddle's DFT curvature along its path is negative or nearly zero, unless a doubt says otherwise. Forces had an SCF tolerance of 1e-6 eV an atom, which is looser than the default. Each energy had the default, and the program's search for lower electronic states. In a magnetic slab that search keeps the order of the slab's moments.", "r²SCAN+rVV10": "Converged in the same way at its own lattice constant (-2.1%), with a cutoff of 510 eV. RPBE's points didn't give its barriers, so it had a search of its own, from those paths.", "search": "The learned potential PET-OMat-S v1.0.0 and then PET-MAD-S v1.6.0, corrected to this case's 51 RPBE points, proposed the structures. From 16 unlike places it found 7 sites and traced 5 paths between sites, and 3 exchanges with one surface atom, of which DFT followed the lowest if it came within about 0.6 eV of the hops. Every energy here is DFT's, but which sites a saddle joins, and the stability of each point in other directions, rest on that corrected potential.", "left_out": "The energies have no zero-point or thermal part, and no spin–orbit coupling. The cell is neutral, and the surface has no defects but those named."}, "known_errors": ["Against 5 measured barriers along steps, r²SCAN+rVV10's median error is 35% (0.27 eV), and against 10 measured Ehrlich–Schwoebel barriers it is 0.15 eV (120% of their mean size), with 0.68 eV the worst. PBEsol's are 39% and 136%, and RPBE's 30% and 98%. Always guessing the median measured value would err by 18% and 0.05 eV (44%), so both miss our marks. It was noticed afterwards that one measured descent probably counts from a trap at the step's brink. Counted so, r²SCAN+rVV10's median error falls to 0.10 eV (85%), which still misses. Real steps have kinks, at which descent can be easier. On flat faces, mostly of metals, r²SCAN+rVV10's barriers have a median error of 26% against 87 measurements, which misses our mark of 20%.", "Against 26 measured adsorption energies of metal atoms, nearly all on metals, r²SCAN+rVV10's median error is 26% (0.53 eV; always guessing the measured median gives 15%), and it binds too strongly in 21. That misses our mark of 10%.", "A harder search from other starts, begun on another potential, was made for 7 random cases of this sort (1 slower one had not ended, and may do worse). It changed none of 27 barriers by over 0.03 eV, and 1 more had a value in only one of the searches. Rearranged structures are only met by chance, and it met one over 0.1 eV below the usual search's lowest in none of those cases.", "In 4 random cases at steps, one more layer with a finer k-mesh and more vacuum changed barriers by a mean of 0.02 eV (4% of their mean size) and at most 0.05 eV, and adsorption energies by a mean of 0.01 eV (1% or less of their mean size) and at most 0.01 eV. It changed one case's Ehrlich–Schwoebel barriers by more, from +0.09 to -0.06 eV by a hop, and from -0.07 to -0.16 by exchange. Wider terraces weren't tried. "], "meanings": "An adsorption energy is from the clean slab and the free atom, and is negative where the atom binds. The terrace's hop runs along the step, between the first and second rows behind the edge's own. A barrier for descending counts from the lowest site at the brink, or from the terrace's if the brink has none. An Ehrlich–Schwoebel barrier is the descent's saddle less that of the terrace's hop. In an exchange the adatom takes the place of an atom of the edge, and pushes it out to the step's foot. Exchange on the terrace and along the foot isn't covered, though on some (100) faces it is the terrace's easier move.", "doubts": ["Some of these results are doubtful; see the notes after them."], "energies_eV": {"barrier for hopping on the terrace": {"RPBE": 0.083, "r²SCAN+rVV10": 0.079}, "barrier for hopping along the step's foot": {"RPBE": 0.32, "r²SCAN+rVV10": 0.289}, "barrier for descending by a hop": {"RPBE": 0.472, "r²SCAN+rVV10": 0.743}, "Ehrlich–Schwoebel barrier, by a hop": {"RPBE": 0.372, "r²SCAN+rVV10": 0.445}, "barrier for descending by exchange": {"RPBE": 0.247, "r²SCAN+rVV10": 0.038}, "Ehrlich–Schwoebel barrier, by exchange": {"RPBE": 0.147, "r²SCAN+rVV10": -0.26}, "energy at the step's foot, from the terrace": {"RPBE": -0.614, "r²SCAN+rVV10": -0.829}, "adsorption energy at the step's foot": {"RPBE": -3.447, "r²SCAN+rVV10": -4.698}}, "rates_per_second": {"about": "At 25, 100, 250 and 400 °C, for crossing one copy of that saddle from the site that its barrier counts from, by transition-state theory with no tunnelling or recrossing. Every method takes RPBE's prefactors, which treat the adatom alone, on a held slab, as a quantum harmonic oscillator. The prefactors haven't been checked against measurements, and an error of 0.1 eV in a barrier changes a rate 49-fold at 25 °C and 5.6-fold at 400 °C.", "hopping on the terrace": {"prefactor": "1.6e12, 1.6e12, 1.6e12, 1.6e12 (from vibrations of 1.9, 2.0 and 4.7 THz at the site, and 2.4 and 4.7 THz across the saddle)", "RPBE": "6.3e10, 1.2e11, 2.5e11, 3.8e11", "r²SCAN+rVV10": "7.4e10, 1.4e11, 2.8e11, 4.1e11"}, "hopping along the step's foot": {"prefactor": "1.5e12, 1.5e12, 1.5e12, 1.5e12 (from vibrations of 2.0, 2.9 and 4.2 THz at the site, and 3.9 and 4.2 THz across the saddle)", "RPBE": "5.9e6, 7.2e7, 1.2e9, 6.0e9", "r²SCAN+rVV10": "2.0e7, 1.9e8, 2.5e9, 1.0e10"}, "descending by a hop": {"prefactor": "1.4e12, 1.4e12, 1.4e12, 1.4e12 (from vibrations of 1.8, 2.0 and 4.7 THz at the site, and 2.6 and 4.6 THz across the saddle)", "RPBE": "1.5e4, 5.9e5, 3.9e7, 4.1e8", "r²SCAN+rVV10": "3.8e-1, 1.3e2, 9.7e4, 3.8e6"}, "descending by exchange": {"prefactor": "1.6e12, 1.6e12, 1.6e12, 1.6e12 (assumed to be that for hopping on the terrace, so these rates may be tenfold off or more)", "note": "The barrier is under 3 kT from 25 °C in r²SCAN+rVV10. The motion is then no longer by separate hops, and the rate is only a scale.", "RPBE": "1.1e8, 7.4e8, 6.7e9, 2.3e10", "r²SCAN+rVV10": "3.6e11, 4.9e11, 6.9e11, 8.3e11"}}, "sites_and_saddles_in_RPBE": {"terrace site": {"nearest_neighbours_A": "3 Co at 2.49", "distance_beyond_the_edge's_row_A": -3.57, "height_over_the_edge's_row_A": 2.08, "most_displaced_atom_of_the_slab": "Co, by 0.06 Å", "adatom's_Bader_charge_e": -0.25, "adatom's_Hirshfeld_moment_muB_along_the_top_layer's": 0.34, "change_in_the_work_function_eV": -0.18, "atoms_around_the_adatom_A": "Pd 0.00 0.00 0.00; Co 0.00 1.90 -1.60; Co 1.30 -0.28 -2.10; Co -1.30 -0.28 -2.10; Co 0.00 -2.37 -2.59; Co 2.51 1.85 -1.62; Co -2.51 1.85 -1.62; Co 0.00 0.91 -3.86"}, "saddle on the terrace": {"energy_over_the_terrace_site_eV": 0.083, "nearest_neighbours_A": "2 Co at 2.44, 1 Co at 2.76", "distance_beyond_the_edge's_row_A": -3.13, "height_over_the_edge's_row_A": 2.09, "most_displaced_atom_of_the_slab": "Co, by 0.11 Å", "adatom's_Bader_charge_e": -0.25, "adatom's_Hirshfeld_moment_muB_along_the_top_layer's": 0.31, "change_in_the_work_function_eV": -0.17, "adatom's_rough_share_of_the_motion_along_the_path": 0.96, "atoms_around_the_adatom_A": "Pd 0.00 0.00 0.00; Co -0.55 -0.72 -2.27; Co 0.80 1.50 -1.75; Co -1.72 1.39 -1.66; Co 1.97 -0.67 -2.15; Co -0.50 3.54 -1.32; Co -3.04 -0.68 -2.22; Co 0.74 -2.80 -2.72; Co 3.30 1.44 -1.74; Co 0.75 0.48 -3.99"}, "site at the brink": {"energy_over_the_terrace_site_eV": -0.017, "nearest_neighbours_A": "1 Co at 2.47, 1 Co at 2.50, 1 Co at 2.51", "distance_beyond_the_edge's_row_A": -1.25, "height_over_the_edge's_row_A": 2.04, "most_displaced_atom_of_the_slab": "Co, by 0.08 Å", "adatom's_Bader_charge_e": -0.28, "adatom's_Hirshfeld_moment_muB_along_the_top_layer's": 0.31, "change_in_the_work_function_eV": -0.13, "atoms_around_the_adatom_A": "Pd 0.00 0.00 0.00; Co -0.01 1.76 -1.73; Co 1.29 -0.43 -2.10; Co -1.30 -0.43 -2.10; Co 2.50 1.68 -1.67; Co -2.52 1.68 -1.68; Co -0.01 -2.52 -2.60; Co -0.01 0.77 -3.88"}, "saddle of the descent by a hop": {"energy_over_the_terrace_site_eV": 0.455, "nearest_neighbours_A": "2 Co at 2.40", "distance_beyond_the_edge's_row_A": 1.08, "height_over_the_edge's_row_A": 1.71, "most_displaced_atom_of_the_slab": "Co, by 0.08 Å", "adatom's_Bader_charge_e": -0.24, "adatom's_Hirshfeld_moment_muB_along_the_top_layer's": 0.31, "change_in_the_work_function_eV": -0.08, "adatom's_rough_share_of_the_motion_along_the_path": 0.98, "atoms_around_the_adatom_A": "Pd 0.00 0.00 0.00; Co -1.33 -0.66 -1.88; Co 1.33 -0.66 -1.88; Co 0.00 -2.73 -2.31; Co 0.00 0.57 -3.55; Co -3.77 -0.65 -1.91; Co -1.26 2.68 -3.13; Co 1.26 2.68 -3.13"}, "saddle of the descent by exchange": {"energy_over_the_terrace_site_eV": 0.23, "nearest_neighbours_A": "1 Co at 2.47, 1 Co at 2.53, 1 Co at 2.55, 1 Co at 2.70, 1 Co at 2.80", "distance_beyond_the_edge's_row_A": -0.28, "height_over_the_edge's_row_A": 1.19, "most_displaced_atom_of_the_slab": "Co, by 1.78 Å, with its neighbours 1 Co at 2.24, 1 Co at 2.31, 1 Pd at 2.47, 1 Co at 2.52, 1 Co at 2.60 Å", "adatom's_Bader_charge_e": -0.4, "adatom's_Hirshfeld_moment_muB_along_the_top_layer's": 0.3, "change_in_the_work_function_eV": -0.05, "adatom's_rough_share_of_the_motion_along_the_path": 0.39, "atoms_around_the_adatom_A": "Pd 0.00 0.00 0.00; Co -0.52 2.25 -0.88; Co 1.23 -1.60 -1.53; Co -1.32 -1.57 -1.51; Co 2.43 0.50 -1.06; Co -2.51 0.59 -1.10; Co -0.06 -0.35 -3.20; Co 1.17 1.80 -2.69; Co -1.34 1.77 -2.91; Co 2.44 -0.36 -3.28; Co -0.06 -3.67 -2.02"}, "site at the step's foot": {"energy_over_the_terrace_site_eV": -0.614, "nearest_neighbours_A": "1 Co at 2.58, 4 Co at 2.60", "distance_beyond_the_edge's_row_A": 2.28, "height_over_the_edge's_row_A": 0.2, "most_displaced_atom_of_the_slab": "Co, by 0.04 Å", "adatom's_Bader_charge_e": -0.31, "adatom's_Hirshfeld_moment_muB_along_the_top_layer's": 0.32, "change_in_the_work_function_eV": -0.06, "atoms_around_the_adatom_A": "Pd 0.00 0.00 0.00; Co 0.00 -0.95 -2.40; Co 1.28 1.18 -1.92; Co -1.28 1.18 -1.92; Co 1.28 -2.15 -0.69; Co -1.28 -2.15 -0.69; Co 2.52 -0.93 -2.37; Co -2.52 -0.93 -2.37; Co 0.00 3.28 -1.46; Co 0.00 0.92 -4.03"}, "saddle along the step's foot": {"energy_over_the_terrace_site_eV": -0.294, "nearest_neighbours_A": "2 Co at 2.42, 2 Co at 2.76", "distance_beyond_the_edge's_row_A": 2.23, "height_over_the_edge's_row_A": 0.21, "most_displaced_atom_of_the_slab": "Co, by 0.19 Å", "adatom's_Bader_charge_e": -0.25, "adatom's_Hirshfeld_moment_muB_along_the_top_layer's": 0.29, "change_in_the_work_function_eV": -0.05, "adatom's_rough_share_of_the_motion_along_the_path": 0.94, "atoms_around_the_adatom_A": "Pd 0.00 0.00 0.00; Co 0.00 -2.32 -0.70; Co 0.00 1.32 -2.04; Co 1.24 -0.87 -2.31; Co -1.24 -0.87 -2.31; Co 2.51 -2.11 -0.67; Co -2.51 -2.11 -0.67; Co 2.51 1.23 -1.90; Co -2.51 1.23 -1.90; Co 1.26 3.36 -1.48; Co -1.26 3.36 -1.48"}}, "clean_surface": {"work_function_eV": {"RPBE": 4.44, "r²SCAN+rVV10": 4.71}, "largest_Hirshfeld_moment_of_an_atom_muB": {"RPBE": 1.9, "r²SCAN+rVV10": 2.01}}, "free_atom": {"moment_muB": {"RPBE": 0.0, "r²SCAN+rVV10": 0.0}}, "notes_on_the_results": {"doubts": ["The separate search in r²SCAN+rVV10 gave a lower barrier for descending by exchange. Its saddle isn't quite RPBE's, so the difference may be a missed path's, and not the functional's."]}, "run_times": ["r²SCAN+rVV10 relaxation of a bulk metal in the DFT code (2 atoms): 14 s on 8 vCPUs (AMD EPYC).", "r²SCAN+rVV10 relaxation of a clean slab (108 atoms): 947 s on 16 vCPUs (AMD EPYC).", "RPBE relaxation of a bulk metal in the DFT code (2 atoms): 13 s on 8 vCPUs (AMD EPYC).", "RPBE relaxation of a clean slab, 2 runs (108 atoms): 73 to 461 s each on 16 vCPUs (AMD EPYC).", "search for sites and paths on the learned potential PET-OMat-S v1.0.0 (109 atoms): 445 s on 8 vCPUs (Intel Xeon).", "RPBE single points that steer the search in the DFT code, 12 runs (109 atoms): 11 to 23 s each on one H100.", "search for sites and paths on the learned potential PET-MAD-S v1.6.0, corrected to the DFT points so far, 7 runs (109 atoms): 384 to 2,464 s each on 8 vCPUs (AMD EPYC, Intel Xeon).", "RPBE points that settle a minimum, and its search for lower states, in the DFT code, 4 runs (109 atoms): 41 to 62 s each on one H100.", "RPBE points that settle a saddle, and its search for lower states, in the DFT code, 5 runs (109 atoms): 53 to 85 s each on one H100.", "RPBE single point of a clean slab, with the search for lower states, in the DFT code (108 atoms): 435 s on 16 vCPUs (AMD EPYC).", "RPBE states of a free atom in the DFT code (1 atoms): 18 s on 8 vCPUs (AMD EPYC).", "RPBE single points for the adatom's vibrations in the DFT code, 6 runs (109 atoms): 37 to 50 s each on one H100.", "r²SCAN+rVV10 single point of a clean slab, with the search for lower states, in the DFT code (108 atoms): 1,013 s on 16 vCPUs (AMD EPYC).", "r²SCAN+rVV10 states of a free atom in the DFT code (1 atoms): 108 s on 8 vCPUs (AMD EPYC).", "r²SCAN+rVV10 points that settle a minimum, and its search for lower states, in the DFT code, 5 runs (109 atoms): 65 to 209 s each on one H100.", "r²SCAN+rVV10 points that settle a saddle, and its search for lower states, in the DFT code, 6 runs (109 atoms): 87 to 203 s each on one H100.", "r²SCAN+rVV10 single points that steer the search in the DFT code (109 atoms): 18 s on one H100."]}